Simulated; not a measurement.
{"formula": "ZnCl2", "space_group": "I-42d", "property": "relaxed structure and formation energy", "method": {"name": "r²SCAN+rVV10", "program": "dft", "known_error": "On compounds with a large volume per atom in our tests, it missed measured formation enthalpies by 0.06 eV per atom and volumes by 1.7% on average. Its competing phases and elements may have used one too. Put on one zero, their energies agreed within 0.13 meV per atom in nine of ten, but about one magnetic run in fifty ended in another state."}, "notes": ["A learned potential took the relaxation's first steps, and DFT finished it. No distortion of lower symmetry was looked for, except any that an order of spins or orbitals brings, so the crystal may be unstable against one.", "The hull is built from a list of measured and predicted phases of these elements, in the same method. Most of those were relaxed by a learned potential and then loosely by DFT, which in a few left the potential's cell as it was.", "The formation energy is relative to hcp Zn and Cl₂ molecules.", "The gap of a halide in r²SCAN+rVV10 is typically 25 to 35% too narrow, by our tests."], "values": {"formation_energy_eV_per_atom": -1.421, "energy_above_hull_meV_per_atom": 0, "cohesive_energy_eV_per_atom": 2.86, "band_gap_eV": 4.6, "gap_is_direct": true, "least_direct_gap_eV": 4.6, "density_g_per_cm3": 3.14, "volume_Å3_per_atom": 24.0, "magnetic_order": "none", "dimensions_of_bonding": 3, "is_polar": false, "nearest_neighbours_Å": {"Zn–Cl": 2.27}, "neighbours": {"Zn": "4 Cl at 2.27 Å [ZnCl₄ tetrahedron]", "Cl": "2 Zn at 2.27 Å (109° apart)"}, "shortest_distances_of_other_pairs_Å": {"Zn–Zn": 3.69}, "lowest_mixture_of_other_formulas": [{"formula": "ZnCl3", "space_group": "P6_3/m", "share_of_atoms": 0.889, "formation_energy_eV_per_atom": -0.77, "structure_is_from": "the Materials Project"}, {"formula": "Zn", "share_of_atoms": 0.111}], "energy_above_that_mixture_meV_per_atom": -737}, "measured": ["Measured on ZnCl2 (phase not stated): cohesive energy 2.73 eV per atom (heats of formation).", "Measured on ZnCl2 (phase not stated): cohesive energy 184.8 kcal/mol (298 K).", "Measured on ZnCl2 (phase not stated): cohesive energy 188.6 kcal/mol, or 2.726 eV per atom (298 K, atomization enthalpy).", "Measured: density 2.91 g/cm³ (α).", "Measured: formation enthalpy -415.3 kJ/mol (α, 298 K).", "Measured on ZnCl2 (P21/c): volume 25.10 Å³/atom (diffraction).", "Measured on ZnCl2 (P21/c): volume 25.33 Å³/atom (diffraction)."], "structure": {"cell": {"a": 5.287, "c": 10.303}, "sites": [["Zn", "4a", 0, 0, 0], ["Cl", "8d", 0.2503, 0.25, 0.125]], "relaxed_in": "r²SCAN+rVV10", "before_relaxation": {"source": "a calculated one from the Materials Project", "space_group": "I-42d", "cell": {"a": 5.595, "c": 9.883}, "sites": [["Zn", "4a", 0, 0, 0], ["Cl", "8d", 0.2326, 0.25, 0.125]]}}, "notes_on_the_results": {"notes": ["Through its 4 Cl, Zn shares corners with 4 Zn (Zn–Cl–Zn 109°).", "Another structure of this formula, a measured one (COD 8103829) in space group P4_2/nmc, lies 2 meV per atom below the crystal, which counts as a tie, and its volume is about 2% smaller.", "No moments survive from a start with parallel spins.", "The band gap is direct, at Γ."]}, "run_times": {"relaxation_and_ground_state": ["r²SCAN+rVV10 single point, 2 runs (6 atoms): 5 s (75 k-points, spin-polarised) and 9 s (245 k-points) on 4 vCPUs (AMD EPYC).", "r²SCAN+rVV10 relaxation (6 atoms, 75 k-points, 6 steps): 10 s on 4 vCPUs (AMD EPYC).", "r²SCAN+rVV10 single point with band energies, 2 runs (6 atoms, 75 k-points): 4 s (bands at 3 k-points) and 9 s (bands at 55 k-points) on 4 vCPUs (AMD EPYC).", "Together these used 2.5 vCPU-minutes."]}}